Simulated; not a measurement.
{"formula": "Ba8AgAu5", "space_group": "I-4", "property": "plasma frequency and Fermi velocity", "method": {"name": "r²SCAN", "program": "The DFT code and BoltzTraP2 26.3.1", "known_error": "In our tests on 28 metals, its plasma frequencies missed the measured ones by 13% in the median and were mostly too high, most of all in the magnets Fe and FeSn, at 1.7 and 2.6 times the measured."}, "notes": ["BoltzTraP2 interpolated the bands from 1155 irreducible k-points. The sums over the Fermi surface are at 300 K, without spin–orbit coupling. The plasma frequency is Drude's, unscreened. All electrons are taken to have one mean free path λ, which isn't calculated. Correlations that make electrons heavier are left out."], "values": {"plasma_frequency_eV": 2.07, "rms_fermi_velocity_1e5_m_per_s": 2.49, "resistivity_times_mean_free_path_1e-16_ohm_m2": 31.0, "lowest_plasma_frequency_eV": 2.06, "highest_plasma_frequency_eV": 2.08, "resistivity_times_mean_free_path_along_best_axis_1e-16_ohm_m2": 31.0, "resistivity_times_mean_free_path_along_worst_axis_1e-16_ohm_m2": 31.1}, "structure": {"cell": {"a": 10.146, "c": 10.121}, "sites": [["Ba", "8g", 0.0626, 0.1891, 0.3142], ["Ba", "8g", 0.0635, 0.3163, 0.9366], ["Ag", "2a", 0, 0, 0], ["Au", "2c", 0, 0.5, 0.25], ["Au", "8g", 0.1264, 0.2506, 0.6257]], "relaxed_in": "r²SCAN", "starting_structure": "a calculated one from the Alexandria database"}, "ground_state": {"method": "r²SCAN", "program": "dft", "energy_above_hull_meV_per_atom": 11, "magnetic_order": "none"}, "notes_on_the_results": {"notes": ["The plasma frequency is 2.08 eV in the ab plane and 2.06 along c, with a root mean square of 2.07. On their own k-mesh, these sums have 0.98 states per eV and atom at the Fermi level.", "The resistivity times λ is 31.0 × 10⁻¹⁶ Ω m² in the ab plane and 31.1 along c, with a harmonic mean of 31.0."]}, "run_times": {"this_property": ["r²SCAN single point with band energies, 10 runs (14 atoms, 96 k-points): from 22 s (bands at 32 k-points) to 2.0 min (bands at 578 k-points) on 16 vCPUs (AMD EPYC), summing to 13 min.", "BoltzTraP2, band interpolation and Boltzmann transport, 5 runs (14 atoms, 8 bands): from 2 s (32 irreducible k-points) to 7 s (1,155 irreducible k-points) on 4 vCPUs (Intel Xeon), summing to 17 s.", "Together these used 3.6 vCPU-hours."]}}